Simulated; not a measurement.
{"formula": "Sr2NiZn2", "space_group": "C2/m", "property": "Bader charges", "method": {"name": "r²SCAN, with Bader's analysis of the density", "program": "our DFT code", "known_error": "In our tests on over 100 crystals, our DFT code's and VASP's mean charges of an element differed by 0.01 e in the median, and by about 0.3 e at most, in perchlorates, where our DFT code's match a calculation with all the electrons."}, "notes": ["Sites are numbered by element in the order of the structure's list, and are given only where an element's atoms differ by 0.05 e or more.", "A Bader charge is not an oxidation state: in a salt it's usually smaller, and in an alloy it also counts how the atoms share the space.", "Our own script averages the atoms' charges, and gives any maximum of the density on a bond between two like atoms of a non-metal or metalloid to those atoms.", "Electrons between the atoms, as in an electride, count as an atom's unless the density has a maximum there."], "structure": {"cell": {"a": 11.568, "b": 4.209, "c": 11.557, "beta": 113.74}, "sites": [["Sr", "4i", 0.0942, 0, 0.3883], ["Sr", "4i", 0.2989, 0, 0.8651], ["Ni", "4i", 0.4298, 0, 0.1825], ["Zn", "4i", 0.0389, 0, 0.907], ["Zn", "4i", 0.3807, 0, 0.3666]], "relaxed_in": "r²SCAN", "starting_structure": "a calculated one from the Alexandria database"}, "values": {"mean_charges_e": {"Sr": 1.28, "Ni": -0.96, "Zn": -0.8}, "charges_of_unlike_sites_e": {"Sr1": 1.23, "Sr2": 1.32, "Zn1": -0.57, "Zn2": -1.02}, "mean_basin_volumes_Å3": {"Sr": 22.0, "Ni": 25.1, "Zn": 29.8}}, "ground_state": {"method": "r²SCAN", "program": "our DFT code", "energy_above_hull_meV_per_atom": 55, "magnetic_order": "none"}, "run_times": {"this_property": ["Our DFT code, r²SCAN single point with Bader charges (10 atoms, 400 k-points): 19 s on 16 vCPUs (AMD EPYC)."]}}